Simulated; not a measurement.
{"material": "amorphous Si₃₄Te₆₆", "family": "selector and phase-change alloys", "design": {"base": "Te", "second": "Si", "second_percent": 34, "third": null, "third_percent": 0, "fourth": null, "fourth_percent": 0}, "nominal_atomic_percent": {"Si": 34.0, "Te": 66.0}, "method": "One cell of this glass, which learned potentials quenched from the melt and DFT then relaxed. One cell's values scatter about the glass's. The melts were cooled under a load, which was chosen to bring six trial glasses near their measured densities. So fast a quench leaves more disorder than a real glass has, and the composition may really crystallise or unmix. VASP then calculated the cells in r²SCAN+rVV10 at one k-point, without spin. A cell counts as relaxed if no force is over 0.15 eV/Å. A learned potential proposes how the ions follow a strain or a field, and directions in which it slides are pinned. That can leave one cell's modulus a fifth too high. The moduli are Voigt's averages, an upper bound. Neighbours are counted within 0.4 Å of the sum of their covalent radii but not across four-membered rings, and their means are over the atoms. The mean bond length averages each kind of bond's median. The formation energy is from the elements' crystals and molecules, whose runs had their own cutoff and k-meshes, with no correction. The electrons' responses are plain r²SCAN's. The spectrum is of independent electrons on a finer mesh, with the empty bands raised by HSE06's shift. Tauc's line is fitted where α is 100,000 to 400,000 per cm. The index is at 1550 nm, from that spectrum alone. The index leaves out the defects' absorption, below the Tauc gap or under 0.25 eV in r²SCAN. A nearly gapless cell's index can be a fifth from the others'.", "check_against_measurements": {"summary": "Against measurements on chalcogenide films and glasses, this method's mean error, and its root-mean-square error in a change, were: density 3% low and 4% (32 cases, and 1 with no value); Young's modulus 14% low and 20% (32 cases); index 7% high and 11% (18 cases); dielectric constant κ 4% high and 24% (8 cases, and 2 with no value); Tauc gap 22% low and 29% (27 cases). Over amorphous materials of all sorts, they were 1% high and 2% for 50 bond lengths, and 1% high and 13% for 53 coordination numbers. Between like materials the Tauc gap did no better than predicting no change. There were too few cases to judge dielectric constant κ. No formation energy or thermal conductivity was compared.", "properties": {"density": {"bar": "met", "least_change_taken_as_resolved": "10%"}, "Young's modulus": {"bar": "missed, with an error in a change of 20%, against a bar of 13% and 44% for predicting no change", "least_change_taken_as_resolved": "22%"}, "refractive index": {"bar": "missed, with an error in a change of 11%, against a bar of 3.5% and 22% for predicting no change", "least_change_taken_as_resolved": "13%"}, "mean bond length": {"bar": "missed, with an error in a change of 2.7% among films, against a bar of 2% and 22% for predicting no change", "least_change_taken_as_resolved": "4%"}, "mean coordination number": {"bar": "missed, with an error in a change of 13% (15% among films), against a bar of 10% and 69% for predicting no change", "least_change_taken_as_resolved": "17%"}}, "failed": {"Tauc gap, between like materials": "an error in a change of 29%, against a bar of 9% and 24% for predicting no change"}}, "atoms_in_the_cell": {"Si": 34, "Te": 66}, "density_g_per_cm3": 4.401, "youngs_modulus_gpa": 18.982, "mean_coordination": 2.72, "mean_bond_length_angstrom": 2.547, "formation_energy_ev_per_atom": 0.006, "bulk_modulus_gpa": 14.774, "shear_modulus_gpa": 7.381, "failures": [], "structure_from_the_learned_potential": {"cubic_cell_side_angstrom": 15.326, "positions_angstrom": {"Si": [[0.629, 11.833, 1.347], [14.259, 13.805, 10.546], [11.336, 1.207, 1.047], [10.128, 2.255, 14.614], [4.088, 11.374, 7.27], [3.59, 5.911, 13.221], [5.765, 8.555, 8.02], [11.894, 9.016, 10.673], [13.221, 6.88, 7.972], [11.954, 12.465, 1.378], [6.835, 3.935, 13.866], [14.347, 2.34, 14.433], [6.863, 1.83, 12.713], [1.621, 8.473, 15.057], [10.399, 1.978, 6.457], [4.391, 10.133, 14.993], [1.88, 0.194, 0.581], [15.07, 4.247, 6.418], [13.69, 11.404, 7.504], [5.76, 5.927, 10.972], [3.362, 1.13, 3.182], [10.996, 2.36, 3.097], [5.59, 0.487, 10.06], [4.359, 1.827, 6.769], [10.867, 9.927, 14.137], [6.465, 8.913, 5.811], [9.209, 10.239, 0.461], [5.185, 12.119, 9.222], [13.805, 5.06, 4.569], [11.505, 14.267, 8.694], [11.538, 4.475, 4.072], [13.628, 10.265, 9.611], [8.651, 7.269, 3.211], [2.726, 3.256, 5.821]], "Te": [[3.612, 12.636, 10.981], [10.927, 1.377, 8.842], [5.037, 7.313, 4.474], [3.716, 8.174, 1.087], [1.179, 6.22, 13.943], [10.6, 10.654, 2.498], [8.928, 8.592, 5.359], [4.481, 15.222, 5.126], [11.795, 13.72, 11.127], [6.379, 6.151, 8.509], [15.293, 11.566, 10.978], [13.438, 7.731, 12.227], [1.539, 2.303, 14.529], [11.347, 3.851, 13.094], [13.991, 13.957, 7.879], [8.41, 2.198, 3.036], [2.412, 10.224, 13.417], [0.953, 0.453, 2.895], [6.419, 10.055, 13.473], [10.227, 14.319, 1.736], [10.94, 6.424, 2.558], [2.636, 11.782, 2.896], [4.378, 0.46, 0.99], [8.762, 0.423, 13.622], [2.069, 12.799, 6.646], [1.117, 13.413, 14.678], [3.952, 4.197, 11.389], [13.459, 7.442, 5.506], [8.162, 0.874, 5.707], [7.802, 12.128, 14.87], [4.467, 7.92, 11.891], [14.979, 9.489, 0.946], [6.882, 10.193, 9.548], [13.653, 4.452, 8.49], [4.988, 5.04, 15.179], [10.144, 4.48, 6.203], [9.92, 12.685, 7.517], [13.603, 2.162, 12.018], [11.815, 11.478, 5.863], [9.912, 10.079, 11.783], [5.784, 11.315, 5.357], [8.617, 3.973, 0.422], [15.018, 8.15, 9.273], [7.736, 8.258, 1.044], [6.785, 14.054, 8.692], [4.787, 12.108, 1.153], [13.55, 0.285, 0.338], [12.029, 0.895, 4.908], [7.203, 2.418, 10.269], [3.548, 3.611, 3.483], [6.623, 2.989, 6.71], [3.298, 9.036, 7.811], [12.408, 11.952, 14.281], [15.136, 4.928, 2.465], [0.34, 10.644, 6.145], [14.04, 12.702, 2.827], [6.942, 5.475, 3.683], [0.605, 1.881, 6.182], [7.918, 5.578, 12.258], [5.081, 15.314, 12.476], [11.773, 7.625, 14.475], [0.441, 0.214, 11.388], [10.937, 7.642, 8.784], [1.944, 5.517, 6.632], [3.39, 1.057, 8.954], [13.206, 4.357, 0.214]]}}, "structure_relaxed_by_dft": {"cubic_cell_side_angstrom": 15.238, "positions_angstrom": {"Si": [[0.543, 11.627, 1.323], [14.216, 13.791, 10.54], [11.309, 1.27, 1.012], [10.13, 2.344, 14.494], [4.072, 11.356, 7.236], [3.536, 5.872, 13.125], [5.733, 8.513, 7.957], [11.776, 9.03, 10.605], [13.122, 6.872, 7.914], [11.83, 12.443, 1.381], [6.778, 3.946, 13.776], [14.33, 2.335, 14.395], [6.822, 1.841, 12.655], [1.457, 8.294, 14.917], [10.396, 2.005, 6.415], [4.31, 9.907, 14.916], [1.906, 0.065, 0.613], [14.982, 4.227, 6.37], [13.622, 11.396, 7.479], [5.735, 5.875, 10.875], [3.442, 1.029, 3.19], [10.954, 2.391, 3.055], [5.585, 0.45, 10.01], [4.4, 1.838, 6.772], [10.682, 9.913, 14.054], [6.422, 8.883, 5.765], [9.02, 10.252, 0.446], [5.163, 12.034, 9.209], [13.741, 5.013, 4.515], [11.445, 14.23, 8.672], [11.489, 4.478, 4.021], [13.515, 10.25, 9.566], [8.586, 7.279, 3.19], [2.786, 3.233, 5.768]], "Te": [[3.66, 12.517, 11.037], [10.864, 1.428, 8.809], [5.008, 7.298, 4.401], [3.481, 7.996, 1.137], [1.076, 6.083, 13.702], [10.4, 10.678, 2.498], [8.885, 8.585, 5.347], [4.597, 15.12, 5.155], [11.747, 13.772, 11.127], [6.362, 6.101, 8.419], [15.211, 11.522, 10.918], [13.263, 7.708, 12.182], [1.611, 2.263, 14.61], [11.368, 3.949, 12.996], [13.922, 13.941, 7.891], [8.359, 2.186, 2.977], [2.328, 10.037, 13.32], [1.047, 0.277, 2.969], [6.299, 9.86, 13.329], [10.146, 14.323, 1.705], [10.868, 6.415, 2.519], [2.527, 11.431, 2.859], [4.433, 0.375, 0.987], [8.754, 0.486, 13.552], [2.057, 12.78, 6.586], [1.052, 13.261, 14.594], [3.979, 4.094, 11.374], [13.367, 7.405, 5.446], [8.17, 0.89, 5.65], [7.558, 12.051, 14.687], [4.364, 7.864, 11.714], [14.712, 9.323, 0.86], [6.875, 10.111, 9.5], [13.667, 4.476, 8.5], [4.998, 5.19, 15.102], [10.14, 4.511, 6.173], [9.903, 12.566, 7.524], [13.604, 2.239, 11.963], [11.792, 11.493, 5.786], [9.811, 10.152, 11.678], [5.746, 11.281, 5.301], [8.58, 4.015, 0.412], [14.896, 8.127, 9.234], [7.636, 8.208, 1.018], [6.779, 13.942, 8.635], [4.709, 11.9, 1.16], [13.499, 0.267, 0.348], [12.018, 0.931, 4.843], [7.172, 2.413, 10.212], [3.623, 3.508, 3.416], [6.676, 2.981, 6.727], [3.262, 9.018, 7.769], [12.294, 11.871, 14.213], [15.17, 4.765, 2.482], [0.351, 10.632, 6.104], [13.922, 12.561, 2.833], [6.939, 5.444, 3.698], [0.671, 1.881, 6.212], [7.908, 5.552, 12.14], [5.137, 15.134, 12.43], [11.437, 7.554, 14.298], [0.53, 0.258, 11.39], [10.833, 7.62, 8.717], [1.957, 5.505, 6.474], [3.372, 1.063, 8.923], [13.237, 4.39, 0.272]]}}, "run_times": ["melt and quench on a learned NEP in LAMMPS, and an anneal on PET-MAD-S 1.6, 6 runs (100 atoms): 992 to 1,438 s each on 4 vCPUs (AMD EPYC).", "r²SCAN+rVV10 relaxation in VASP, 6 runs (100 atoms): 661 to 2,098 s each on 16 vCPUs (AMD EPYC, Intel Xeon).", "r²SCAN response to a field in VASP, 4 runs (100 atoms): 1,040 to 3,485 s each on 16 vCPUs (AMD EPYC, Intel Xeon).", "r²SCAN+rVV10 force constants in VASP, 4 runs (100 atoms): 729 to 1,622 s each on 16 vCPUs (AMD EPYC, Intel Xeon).", "r²SCAN+rVV10 elastic constants in VASP, 6 runs (100 atoms): 827 to 1,569 s each on 16 vCPUs (AMD EPYC, Intel Xeon).", "HSE06 levels in VASP, 4 runs (100 atoms): 139 to 400 s each on 16 vCPUs (AMD EPYC, Intel Xeon).", "r²SCAN optical spectrum in VASP, 4 runs (100 atoms): 424 to 1,077 s each on 16 vCPUs (AMD EPYC, Intel Xeon)."]}